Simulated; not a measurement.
{"formula": "Ba2ScUS6", "space_group": "P2_1/c", "property": "relaxed structure and formation energy", "method": {"name": "r²SCAN+rVV10", "program": "dft", "known_error": "On compounds of Pa to Cm in our tests, with or without rVV10, it missed over 50 measured formation enthalpies by 0.07 to 0.08 eV per atom and 147 volumes by 2.2% on average. Its competing phases and elements may have used any of our builds. Put on one zero, their energies agreed within 0.13 meV per atom in nine of ten, but about one magnetic run in fifty ended in another state."}, "notes": ["A learned potential took the relaxation's first steps, and DFT finished it. No distortion of lower symmetry was looked for, except any that an order of spins or orbitals brings, so the crystal may be unstable against one.", "The values with spin–orbit coupling rest on a further run, with no atom moved and the spins started along c. All the others leave it out. With Pa to Cm we haven't tested the coupling's effect on the formation energy against measurement, and it can differ much between functionals and between programs.", "The hull is built from a list of measured and predicted phases of these elements, in the same method. Most of those were relaxed by a learned potential and then loosely by DFT, which in a few left the potential's cell as it was.", "In our tests the cohesive energies of 22 transition metals missed by 0.4 eV per atom on average, and a compound carries its elements' errors in proportion.", "In our tests the cohesive energies of Th to Cm missed by up to 1 eV per atom.", "A label such as S1 counts that element's sites, in the structure's order.", "The formation energy is relative to bcc Ba, hcp Sc (ferromagnetic in r²SCAN+rVV10, unlike the real metal; the moments lower that metal by about 40 meV per Sc atom), α-U and orthorhombic S₈.", "Our list of phases has no other structure of this formula, so none was compared.", "A partly filled 5f shell has several states in r²SCAN, and a calculation can end in one that is up to 0.1 eV per atom above the lowest, with another gap and another ranking of the magnetic orders.", "The moments on uranium are the spins alone, without the orbital moment, which opposes the spin and is usually as large or larger. The real moments on uranium, and their order, may be quite different, or they may vanish.", "Uranium has no stable isotope, so this crystal is radioactive.", "Its gap is called direct or indirect in the zone of the magnetic cell, which is twice as large as the crystal's primitive cell and folds its bands. r²SCAN puts the filled 5f levels of uranium too high and the empty ones too low, so the real gap may be much wider than r²SCAN's.", "With spin–orbit coupling a gap in r²SCAN+rVV10 is usually too narrow, so it needn't be nearer the real one than the gap without.", "r²SCAN+rVV10 can choose the wrong magnetic order, or give one to a crystal that really has none."], "caution": "Some of these results are doubtful; see the notes after them.", "values": {"formation_energy_eV_per_atom": -2.19, "energy_above_hull_meV_per_atom": 0, "cohesive_energy_eV_per_atom": 5.5, "band_gap_eV": 1.33, "gap_is_direct": true, "least_direct_gap_eV": 1.33, "density_g_per_cm3": 4.84, "volume_Å3_per_atom": 25.74, "magnetic_order": "antiferromagnetic", "kind_of_order_is_decided_in_this_method": true, "net_moment_μB_per_formula_unit": 0.0, "formation_energy_with_spin_orbit_eV_per_atom": -2.2, "band_gap_with_spin_orbit_eV": 1.13, "dimensions_of_bonding": 3, "is_polar": false, "nearest_neighbours_Å": {"Sc–S": 2.55, "U–S": 2.59, "Ba–S": 3.16}, "neighbours": {"Ba": "10 S (8 at 3.16 to 3.49 and 2 at 3.97 to 4.03 Å) [2 more S at 4.32 to 4.34 Å]", "Sc": "6 S (2 at 2.55, 2 at 2.56 and 2 at 2.57 Å) [ScS₆ octahedron]", "U": "6 S (4 at 2.59 and 2 at 2.60 Å) [US₆ octahedron]", "S1": "1 Sc at 2.57 Å, 1 U at 2.59 Å and 3 Ba (1 at 3.18, 1 at 3.41 and 1 at 3.47 Å)", "S2": "1 Sc at 2.56 Å, 1 U at 2.60 Å and 3 Ba (1 at 3.18, 1 at 3.41 and 1 at 3.49 Å)", "S3": "1 Sc at 2.55 Å, 1 U at 2.59 Å and 4 Ba (2 at 3.16 to 3.24 and 2 at 3.97 to 4.03 Å)"}, "lowest_mixture_of_other_formulas": [{"formula": "Ba3Sc2S6", "space_group": "R-3c", "share_of_atoms": 0.344, "formation_energy_eV_per_atom": -2.413, "structure_is_from": "our own calculations"}, {"formula": "BaU2S5", "space_group": "P2_1/c", "share_of_atoms": 0.3, "formation_energy_eV_per_atom": -2.038, "structure_is_from": "the Materials Project"}, {"formula": "Ba2US6", "space_group": "P4_2/nmc", "share_of_atoms": 0.225, "formation_energy_eV_per_atom": -1.781, "structure_is_from": "the Materials Project"}, {"formula": "BaSc2S4", "space_group": "Pnma", "share_of_atoms": 0.131, "formation_energy_eV_per_atom": -2.345, "structure_is_by_analogy": true}], "energy_above_that_mixture_meV_per_atom": -41}, "structure": {"cell": {"a": 7.094, "b": 7.187, "c": 12.328, "beta": 125.01}, "sites": [["Ba", "4e", 0.2386, 0.0478, 0.7493], ["Sc", "2a", 0, 0, 0], ["U", "2d", 0.5, 0, 0.5], ["S", "4e", 0.1726, 0.2117, 0.4643], ["S", "4e", 0.2523, 0.7086, 0.4644], ["S", "4e", 0.3161, 0.0075, 0.248]], "relaxed_in": "r²SCAN+rVV10", "before_relaxation": {"source": "a calculated one from the Alexandria database", "space_group": "P2_1/c", "cell": {"a": 7.138, "b": 7.258, "c": 12.412, "beta": 124.99}, "sites": [["Ba", "4e", 0.2379, 0.0481, 0.749], ["Sc", "2a", 0, 0, 0], ["U", "2d", 0.5, 0, 0.5], ["S", "4e", 0.1754, 0.213, 0.4651], ["S", "4e", 0.2522, 0.7105, 0.4651], ["S", "4e", 0.3148, 0.009, 0.2484]]}}, "notes_on_the_results": {"notes": ["Through its 10 S, Ba shares faces with 2 Ba, 2 Sc and 2 U, edges with 4 Ba, 2 Sc and 2 U, and corners with 8 Ba. Through its 6 S, Sc shares faces with 4 Ba, edges with 4 Ba, and corners with 6 U. Through its 6 S, U shares faces with 4 Ba, edges with 4 Ba, and corners with 6 Sc.", "The relaxed crystal is itself among the listed phases, one from Alexandria.", "Its band edges weren't searched for again with spin–orbit coupling, so its gap with that may be too wide."]}, "run_times": {"relaxation_and_ground_state": ["The learned potential PET-OMat, first guess at the structure, which DFT may not use (20 atoms): 12 s on 4 vCPUs (AMD EPYC).", "r²SCAN+rVV10 single point, 14 runs (spin-polarised): from 6 s (20 atoms, 18 k-points, light settings) to 51 s (40 atoms, 48 k-points) on 16 vCPUs, summing to 4.4 min.", "r²SCAN+rVV10 single point (20 atoms, 18 k-points, light settings): 12 s on 4 vCPUs (Intel Xeon).", "r²SCAN+rVV10 relaxation (20 atoms, 24 k-points, spin-polarised, 5 steps): 92 s on 16 vCPUs (AMD EPYC).", "r²SCAN+rVV10 single point with band energies, 3 runs (40 atoms, spin-polarised): from 27 s (9 k-points, bands at 11 k-points) to 2.0 min (48 k-points, bands at 57 k-points) on 16 vCPUs (AMD EPYC), summing to 3.5 min.", "r²SCAN+rVV10+SOC single point with band energies (40 atoms, 9 k-points, bands at 11 k-points): 56 s on 16 vCPUs (AMD EPYC).", "Together these used 2.8 vCPU-hours."]}}